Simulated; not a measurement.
{"material": "amorphous Si₇₀Mg₃₀ oxynitride with 60% N", "nominal_atomic_percent": {"Mg": 13.0, "N": 34.0, "O": 22.67, "Si": 30.33}, "how_its_cells_were_made": "The learned potential PET-MAD-S 1.6 cooled 6 melts of about 100 atoms (starting temperature 3800 to 4200 K) at 84 to 93 K/ps, with its pressure corrected to DFT's, to 45% of their starting temperature, and then to 300 K in a few ps. VASP, in r²SCAN+rVV10 without spin, then relaxed each glass's atoms and volume at 0 K. Springs kept the hot anions from pairing. So fast a quench leaves more disorder than a real glass has, and the composition may really crystallise or unmix.", "cell": "Number 3 of 6. One cell's values scatter about the glass's.", "atoms_in_the_cell": {"Mg": 13, "N": 34, "O": 22, "Si": 30}, "structure": {"method": "A learned potential's quench, last relaxed in r²SCAN+rVV10 by our DFT code.", "cubic_cell_side_angstrom": 10.467, "positions_angstrom": {"Mg": [[3.88, 3.38, 9.31], [2.49, 1.32, 7.56], [5.24, 0.3, 2.34], [0.01, 9.46, 10.02], [6.21, 6.39, 5.52], [2.63, 1.13, 0.84], [1.36, 1.16, 5.1], [5.56, 4.37, 1.74], [7.93, 6.15, 0.97], [7.6, 9.49, 10.01], [9.68, 5.57, 6.49], [9.85, 7.16, 4.23], [7.17, 1.07, 4.83]], "N": [[0.13, 8.34, 2.82], [1.63, 9.61, 0.76], [6.81, 1.1, 1.38], [6.14, 0.81, 9.24], [9.0, 3.75, 7.39], [2.06, 4.9, 3.65], [9.32, 2.06, 2.01], [5.6, 8.93, 3.17], [4.43, 4.09, 3.54], [0.93, 4.23, 6.18], [7.01, 1.83, 6.73], [1.03, 0.54, 3.09], [7.68, 7.84, 4.93], [3.63, 7.38, 0.44], [4.27, 9.61, 8.06], [3.62, 5.19, 6.17], [8.33, 5.57, 9.47], [2.3, 3.34, 8.04], [2.95, 8.85, 2.8], [6.12, 8.1, 9.48], [4.29, 10.14, 0.6], [6.81, 9.51, 7.1], [7.52, 4.31, 2.47], [10.45, 3.53, 9.33], [7.12, 4.66, 5.49], [7.88, 3.06, 10.29], [9.6, 5.16, 4.31], [8.17, 10.1, 3.33], [0.4, 1.5, 7.11], [3.13, 2.45, 5.49], [2.57, 7.63, 7.32], [4.05, 5.71, 9.11], [1.45, 3.04, 1.42], [8.73, 0.25, 8.64]], "O": [[5.23, 2.98, 0.21], [5.98, 6.05, 0.8], [9.26, 9.82, 6.13], [0.23, 7.35, 5.92], [4.38, 6.72, 4.11], [3.37, 2.15, 2.65], [1.42, 5.54, 0.07], [4.1, 8.89, 5.39], [8.01, 7.81, 2.27], [9.06, 8.07, 10.0], [9.1, 10.03, 1.04], [3.36, 1.33, 9.35], [0.54, 2.8, 3.99], [8.42, 7.38, 7.39], [2.2, 10.25, 6.33], [0.43, 9.23, 8.03], [9.74, 4.58, 1.18], [3.5, 4.67, 1.12], [5.19, 7.16, 7.11], [5.4, 1.39, 4.05], [8.37, 2.72, 4.71], [0.15, 6.65, 8.33]], "Si": [[0.87, 7.75, 7.33], [8.27, 0.75, 1.99], [7.14, 8.65, 3.55], [8.53, 3.46, 1.4], [9.94, 0.13, 7.46], [3.74, 6.34, 7.47], [2.98, 5.87, 0.07], [3.25, 9.14, 6.74], [8.77, 4.0, 9.1], [2.82, 3.79, 2.42], [4.2, 2.46, 4.16], [0.6, 4.13, 0.31], [0.61, 4.36, 4.49], [9.19, 8.99, 2.34], [4.19, 8.37, 3.85], [3.2, 8.92, 1.03], [8.1, 8.66, 6.37], [4.52, 0.16, 9.45], [5.66, 8.58, 7.94], [8.1, 4.31, 4.1], [3.6, 5.31, 4.42], [9.05, 6.92, 8.88], [1.35, 9.47, 2.5], [2.61, 3.78, 6.46], [0.43, 3.17, 7.66], [7.77, 3.25, 6.27], [0.47, 2.02, 2.56], [7.22, 0.63, 7.87], [6.53, 2.03, 10.46], [5.18, 6.92, 10.19]]}}, "density": {"method": "The volume that VASP's r²SCAN+rVV10 gave after the learned potential's quench.", "known_error": "It was 4% from the measured density (root mean square) in 45 oxide glasses and dense films.", "g_per_cm3": 2.88}, "thermal_conductivity": {"method": "Calculated by the harmonic theory of Allen and Feldman, in r²SCAN+rVV10 without spin, by our plane-wave PAW DFT code. That relaxed the cell's atoms again at its volume, to 0.003 eV/Å, and found its force constants by perturbation theory, at 500 eV and Γ. They were interpolated to 4×4×4 wavevectors, with the long-ranged forces of the Born charges. A mode's diffusivity sums its couplings to the others by the heat flux, and we gave that sum's delta function a Gaussian's standard deviation of 1.6 meV, which is four spacings of the lower half of the modes. The modes have Bose–Einstein statistics, and the structure is frozen at every temperature. Anharmonicity, the long free paths of sound waves, any electrons' heat and a film's interfaces are left out.", "known_error": "It usually reads low, and it failed its check on films. For about 55 bulk oxide glasses at room temperature, it gave a median 0.8 of the measured value, and 0.65 to 1.1 for eight in ten. About a quarter of those were measured as diffusivities, which we multiplied by our own heat capacities. For 19 oxide and nitride films the median was 0.8 too, but that range was 0.5 to 1.6, and it predicted the changes between one laboratory's films no better than assuming none. In–Zn and In–Ga–Zn oxides read 0.45 to 0.75, and no oxide of Hf or Zr could be checked. Other temperatures are nearly unchecked, and the cold values can be much lower still, as Si₃N₄'s was at 100 K.", "cautions": ["Some of these results are doubtful; see the notes after them."], "at_300_k_w_per_m_k": 1.22, "along_x_y_and_z_at_300_k_w_per_m_k": [1.21, 1.21, 1.24], "by_temperature_w_per_m_k": {"100 K": 0.501, "150 K": 0.773, "200 K": 0.971, "250 K": 1.11, "300 K": 1.22, "400 K": 1.36, "500 K": 1.45, "600 K": 1.5}, "notes_on_the_results": {"cautions": ["In this cell, halving or doubling the Gaussian changes the value at 100 K by 13%."]}}, "dielectric_response": {"method": "Perturbation theory in r²SCAN+rVV10 by our DFT code, on a shifted 2×2×2 mesh, with the ions' part from the harmonic modes at Γ. One soft mode can dominate that part in a cell.", "known_error": "These weren't themselves checked against measurements. In 356 oxide cells both constants were a median 2% above those of a method in VASP, whose static constant erred by about 25% against measured oxides. That one was 1.6 to 1.8 times too high for five of nine films with much La or Zr, and only 0.4 to 0.6 of the four highest measured constants, those of Nb₂O₅, SrTa₂O₆, LaLuO₃ and a bismuth borate.", "electronic_dielectric_constant": 3.37, "static_dielectric_constant": 8.35, "mean_born_charges_e": {"Mg": 2.12, "N": -2.28, "O": -1.95, "Si": 3.1}}, "run_times": ["r²SCAN+rVV10 relaxation, perturbation theory with a field and Allen–Feldman sums in our DFT code (99 atoms): 376 s on 16 vCPUs (AMD EPYC)."]}